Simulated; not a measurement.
{"step": "CH3NCH* → CH2NCH* + H*", "face": "NiSi₂(111)", "about": "Part of a network of reactions for the thermal atomic layer deposition of NiSi2 on itself. The slab was cut from the crystal at rev-vdW-DF2's lattice (a = 5.437 Å), and is 10.9 Å thick, with its lowest 50% of atoms held and Si outermost. In rev-vdW-DF2 it had the lowest surface energy of 18 endings of 9 low-index faces that aren't polar, each in its smallest cell, at chemical potentials midway between those of the film's equilibria with its two neighbouring solids. In rev-vdW-DF2's tests of this slab with Cl, CO and an adatom, a finer k-mesh than the energies' moved an energy of adsorption by up to 0.02 eV (2.5%), a wider cell (where the site was the same) by 0.009 eV (1.1%), and more held layers by 0.01 eV (1.2%), where the percentages are of those energies' mean size.", "method": "Plane-wave PAW DFT in our DFT code. rev-vdW-DF2 made the structures and vibrations, from starts that learned potentials proposed, and r²SCAN+rVV10, optB88-vdW and RPBE are single points on those structures. optB88-vdW is close kin to rev-vdW-DF2, so their agreement shows little, and RPBE has no dispersion, so it binds large fragments too weakly. A star marks what is adsorbed. Each fragment is alone in its cell on a clean face, where a film that grows is crowded and rough. Energies are electronic, with no zero-point energy unless they say so. The slab is Ni36Si72, with its lowest 54 atoms held, in a cell of 1.15 nm² by 27.5 Å, with a dipole correction. Its k-mesh is 2×2 shifted for structures and 3×3 shifted for energies, which are extrapolated from a Gaussian smearing of 0.2 eV. Each energy had a search for lower electronic states. rev-vdW-DF2's also tested for a magnet, and the other methods have spin only where it found one. Wavenumbers are with the slab held still, so by the reduced mass the stretch of a bond to one of its atoms is too low, by up to about half where that atom is much the lighter. Reactants and products are each at their lowest found, and apart, from runs that aren't among those timed here. Atoms count as bonded within 1.22 times the sum of their covalent radii plus 0.1 Å, and hollows of different stacking aren't told apart.", "search": "The learned potential PET-MAD began 18 scans and 40 guesses with the bonds half made, and refined the lowest, which it also tried at 24 other places. Another learned potential climbed from 32 copies of the lowest tops. DFT tried 1 of the lowest paths, and a lower one may exist. Moves between sites and conformers are taken to be faster than the step. One calculator jumped between all these structures, which is the likely cause of any warning on its trajectory's energy.", "known_errors": ["Against 15 barriers of small molecules on Ru, Rh, Ir and NiAl, derived from measurements (three are those of functionals that match molecular beams, one of them RPBE), the mean absolute error was 0.41 eV (46% of the mean size) in rev-vdW-DF2, 0.50 (55%) in r²SCAN+rVV10, 0.35 (39%) in optB88-vdW and 0.16 (18%) in RPBE. On average rev-vdW-DF2 put the 7 from the gas 0.56 eV (77%) too low, the 5 splittings on the surface 0.29 eV (31%) too low and the 3 recombinations 0.28 eV (22%) too high. In rev-vdW-DF2, 29 differences between them of over 0.2 eV (0.87 on average) were 58% off, and 86% had the right sign. So rev-vdW-DF2 missed our pass mark (0.2 eV and 25%, with differences under 50% off and 85% right in sign). RPBE met it. Trends between faces are barely tested. No measured case had a halogen, a precursor or a large ligand, or was on Mo or a silicide.", "A random 162 steps were searched again on PET-MAD alone, about three times as hard and from another seed. In rev-vdW-DF2 its top was over 0.1 eV lower (about 14% of a typical barrier) in 24, and that much higher in 11. Only 10 of the lower ones were converged saddles that lead to the products, and those were at most 0.5 eV lower.", "As a test of the program alone, VASP made r²SCAN+rVV10 single points on the same structures for 1099 steps of smaller fragments without spin. Its barriers differed from our DFT code's by a mean 0.004 eV (0.6% of their mean size), and by at most 0.03."], "outcome": "The top is a saddle that was converged on DFT's forces, with a negative curvature along its mode. DFT relaxations from its two sides gave the structures before and after it. Those could stop at 0.05 eV/Å, so either may be a shelf and no true minimum.", "top_above_the_reactants_eV": {"rev-vdW-DF2": 1.07, "r²SCAN+rVV10": 1.09, "optB88-vdW": 1.09, "RPBE": 1.19, "range": "0.12 eV, 11% of their mean size (0.02 eV without RPBE)"}, "reaction_energy_eV": {"rev-vdW-DF2": 0.31, "r²SCAN+rVV10": 0.25, "optB88-vdW": 0.24, "RPBE": 0.45, "range": "0.21 eV, 67% of their mean size (0.07 eV without RPBE)", "signs": "agree"}, "rates": {"about": "By transition-state theory, at kT/h over the highest in free energy of the top and the two sides, with no tunnelling, diffusion or count of equivalent paths. Where two fragments meet, a constant is per site, and is to be multiplied by both coverages. The adsorbate's atoms vibrate harmonically on a rigid slab, with imaginary modes and those under 50 cm⁻¹ raised to that, which understates the entropy of what is loosely bound.", "°C": [200, 300, 400], "forward": {"rev-vdW-DF2_zero_point_change_to_the_top_eV": -0.15, "rev-vdW-DF2_prefactor_over_the_top_at_300_°C_per_s": "1.2e+12", "log10_rate_constant_per_s": {"rev-vdW-DF2": [2.2, 4.0, 5.2], "r²SCAN+rVV10": [2.0, 3.8, 5.1], "optB88-vdW": [2.1, 3.8, 5.1], "RPBE": [1.0, 3.0, 4.3], "range": [1.2, 1.0, 0.9], "range_without_RPBE": [0.2, 0.2, 0.1]}}, "backward": {"rev-vdW-DF2_zero_point_change_to_the_top_eV": -0.07, "rev-vdW-DF2_prefactor_over_the_top_at_300_°C_per_s": "1.1e+13", "log10_rate_constant_per_s": {"rev-vdW-DF2": [5.5, 6.9, 7.9], "r²SCAN+rVV10": [4.7, 6.2, 7.3], "optB88-vdW": [4.7, 6.2, 7.3], "RPBE": [5.8, 7.2, 8.1], "range": [1.1, 1.0, 0.8], "range_without_RPBE": [0.8, 0.7, 0.6]}}}, "in_rev-vdW-DF2": {"apart": {"CH3NCH*": "C to 1 Ni and 1 Si; N to 1 Si", "CH2NCH*": "C to 1 Si (×2); N to 1 Si", "H*": "H to 1 Si"}, "along_the_path": {"before": {"eV_against_the_top_on_the_structures_mesh": -1.08, "parting_C4–H6_Å": 1.1, "bonded": "C to 1 Ni and 1 Si; N to 1 Si"}, "top": {"eV_against_the_top_on_the_structures_mesh": 0.0, "parting_C4–H6_Å": 1.72, "bonded": "C to 1 Ni and 1 Si; N to 1 Si; H to 1 Si"}, "after": {"eV_against_the_top_on_the_structures_mesh": -0.31, "parting_C4–H6_Å": 3.9, "bonded": "C to 1 Ni and 1 Si; N to 1 Si; H to 1 Si"}}, "at_the_top": {"bonds_to_the_slab_Å": {"C1–Si(s)": [1.88], "C1–Ni(s)": [2.06], "N3–Si(s)": [1.89], "H6–Si(s)": [1.61]}, "own_bonds_Å": {"C1–H2": 1.1, "C1–N3": 1.46, "N3–C4": 1.32, "C4–H5": 1.09, "C4–H7": 1.09}, "bader_charge_e": -1.63, "bader_charges_e": {"C1": -0.54, "H2": 0.05, "N3": -1.38, "C4": 0.54, "H5": 0.08, "H6": -0.45, "H7": 0.08}, "work_function_eV": {"clean": 4.74, "with_it": 4.13}, "d_band_centre_of_the_bonded_atoms_when_clean_eV": -2.67, "largest_move_of_a_slab_atom_Å": 0.11, "wavenumbers_cm-1": "639i 185 208 320 364 409 514 562 605 728 863 888 947 1156 1197 1303 1418 1526 2970 3003 3115", "structure_Å": "C1 0.00 0.00 1.16; H2 -0.18 0.78 1.91; N3 1.14 -0.84 1.51; C4 1.07 -1.85 2.36; H5 0.20 -1.92 3.02; H6 0.63 -3.29 1.51; H7 2.00 -2.35 2.64; Ni(s) 0.48 0.60 -0.75; Si(s) -1.42 -0.61 0.09; Si(s) 2.32 -0.64 0.05; Si(s) 0.50 -3.86 0.01"}}, "doubts": ["Some of these results are doubtful; see the notes after them."], "notes_on_the_results": {"doubts": ["CH2NCH* moves an atom of the slab by 0.95 Å, so it doesn't simply lie on the face as that was cut."]}, "run_times": ["a search for a fragment's poses with the learned potential PET-MAD (115 atoms): 742 s on 16 vCPUs (AMD EPYC).", "a search for a step's saddles with the learned potential PET-MAD (115 atoms): 1,681 s on 16 vCPUs (AMD EPYC).", "rev-vdW-DF2 search for a saddle and its ends in our DFT code, with the learned potential PET-MAD choosing the steps (115 atoms): 650 s on 16 vCPUs (AMD EPYC).", "rev-vdW-DF2 relaxation of a slab in our DFT code (108 atoms): 33 s on 16 vCPUs (AMD EPYC).", "rev-vdW-DF2 single point on a slab in our DFT code, with a search for lower electronic states, 3 runs (108 to 115 atoms): 26 to 305 s each on 16 vCPUs (AMD EPYC).", "r²SCAN+rVV10 single point on a slab in our DFT code, with a search for lower electronic states, 2 runs (108 to 115 atoms): 128 to 157 s each on 16 vCPUs (AMD EPYC).", "optB88-vdW single point on a slab in our DFT code, with a search for lower electronic states, 2 runs (108 to 115 atoms): 47 to 50 s each on 16 vCPUs (AMD EPYC).", "RPBE single point on a slab in our DFT code, with a search for lower electronic states, 2 runs (108 to 115 atoms): 42 to 45 s each on 16 vCPUs (AMD EPYC).", "searches for saddles and their ends with a learned potential, and not DFT (115 atoms): 25 s on one shared H100.", "rev-vdW-DF2 force constants of an adsorbate by finite differences in our DFT code, 2 runs (115 atoms): 254 to 388 s each on 16 vCPUs (AMD EPYC)."]}